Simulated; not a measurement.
{"property": "migration barrier of a dopant or an impurity", "host": "AlN", "host_structure": "wurtzite", "guest": "C", "defect": "interstitial C", "charge": -2, "unpaired_electrons": 0, "choice_of_charge": "A rough first look in r²SCAN tried the charges +4, +2, 0 and −2. This one was taken as the lowest of those over part of the gap. It needn't be the stable one at a given Fermi level.", "definition": "The highest point of the lowest path that was found on which the guest can travel without end in at least one direction, counted from the defect's lowest form (a form is a relaxed local minimum), at a fixed charge and spin. As for diffusion in equilibrium, the path needn't pass through that form, though a guest that starts there has to get out of it first. The guest may take a host atom's site while that atom stays beside it (within 3.3 Å for the lowest form, unless the path has a lower one, and about 4.7 Å on the way, or 0.3 Å more in the larger cell). It leaves out the energy to form the defect, and any trapping at others.", "method": "Plane-wave PAW DFT in our DFT code, on the host's r²SCAN lattice, with the supercell fixed and all atoms free. Forms were relaxed from many starts and joined by climbing-image elastic bands, in r²SCAN at 420 eV, in 96 sites with one mean-value k-point. The search then went on from its low forms and hops in 300 sites with the Γ point. In all it took 260 relaxations and 202 bands in r²SCAN. r²SCAN's barrier is from single points on the deciding structures, at 520 eV with one mean-value k-point. HSE06's adds to each of those the change from r²SCAN to HSE06 in the 96-site cell, where both relaxed the forms and the bands. HSE06 had no search of its own. The barrier has no spin polarisation. Single points at 420 eV, with the searches' k-points, then tested the lowest form and the highest saddle against r²SCAN's triplet and, if that lay under 2.5 eV above, against a start with opposite spins. Warnings about magnetism can come from those. A charged cell has a uniform background, and no correction, which would nearly cancel in a barrier. There is no zero-point, thermal, spin–orbit or added dispersion term.", "known_errors": "Against measured barriers of interstitials, r²SCAN missed 13 in covalent semiconductors, mostly silicon, by 0.11 eV on average (at worst 0.75 too low); 5 of H, Li and He in TiO₂, SnO₂ and In₂O₃ by 0.42 eV on average (at worst 1.15 too low); and 10 loosely measured ones, most in nitrides, by 0.43 eV on average (at worst 1.15 too low). HSE06 did about as well. None was of a halogen or in HfO₂, ZrO₂ or Al₂O₃, and a measured barrier can include trapping or be along a harder direction. The search can miss a lower form or path. A second one, with other random starts and twice the effort, moved 3 of 97 barriers by over 0.1 eV. VASP, on the same structures, came within 0.02 eV of 18 r²SCAN barriers of closed-shell defects in hosts with a gap, on average, and 0.11 at worst.", "doubts": ["Some of these results are doubtful; see the notes after them."], "migration_barrier_eV": {"r2SCAN": 1.75, "HSE06": 1.9}, "r2SCAN_barrier_is_for_travel": "in all three dimensions", "directions": {"about": "These are r²SCAN's as relaxed, and those by extent count from form A. Directions and planes are in the conventional cell, and stand for their equivalents, which together may span more dimensions than one path does. All but the lowest had a lighter search, and so are upper bounds.", "r2SCAN_barriers_by_extent_of_travel_eV": {"in all three dimensions": 1.73}, "if_it_never_rests_on_a_host_site": {"r2SCAN_barrier_eV": 1.79, "from_a_form_whose_r2SCAN_energy_is_eV": 0.11, "which_is": "C 0.8 Å from a site of N, with a displaced N atom 1.5 Å from it. Nearest to the guest are 1 N at 1.54 Å and 4 Al at 1.80 to 2.01 Å."}}, "path": {"about": "Structures and energies here are r²SCAN's as relaxed, before the final single points, and energies count from form A. A letter stands for all of a form's copies by symmetry, and a hop may be taken either way. Up to five of the lowest forms are listed, with those on the path. Other atoms than those named may lie well off their sites.", "forms": {"A": {"r2SCAN_energy_eV": 0.0, "is": "C on a site of N, with a displaced N atom 3.3 Å from it. Nearest to the guest are 4 Al at 1.89 to 1.91 Å."}, "B": {"r2SCAN_energy_eV": 0.04, "is": "C on a site of N, with a displaced N atom 3.1 Å from it. Nearest to the guest are 4 Al at 1.87 to 1.90 Å."}, "C": {"r2SCAN_energy_eV": 0.07, "is": "C on a site of N, with a displaced N atom 3.1 Å from it. Nearest to the guest are 4 Al at 1.88 to 1.92 Å."}, "D": {"r2SCAN_energy_eV": 0.08, "is": "C on a site of N, with a displaced N atom 3.1 Å from it. Nearest to the guest are 4 Al at 1.88 to 1.90 Å."}, "E": {"r2SCAN_energy_eV": 0.11, "is": "C 0.8 Å from a site of N, with a displaced N atom 1.5 Å from it. Nearest to the guest are 1 N at 1.54 Å and 4 Al at 1.80 to 2.01 Å."}, "F": {"r2SCAN_energy_eV": 0.34, "is": "C 0.6 Å from a site of N, with a displaced N atom 1.5 Å from it. Nearest to the guest are 1 N at 1.51 Å and 3 Al at 1.82 to 1.86 Å."}, "G": {"r2SCAN_energy_eV": 0.43, "is": "C on a site of N, with a displaced N atom 1.5 Å from it. Nearest to the guest are 1 N at 1.53 Å and 4 Al at 1.78 to 2.04 Å."}, "H": {"r2SCAN_energy_eV": 0.56, "is": "C on a site of N, with a displaced N atom 4.1 Å from it. Nearest to the guest are 4 Al at 1.84 to 1.91 Å."}}, "hops": [{"hop": 1, "between": ["B", "A"], "largest_moves": "N by 1.0 Å", "r2SCAN_energies_along_it_eV": [0.04, 0.2, 0.41, 0.27, 0.0]}, {"hop": 2, "between": ["C", "B"], "largest_moves": "N by 1.2 Å", "r2SCAN_energies_along_it_eV": [0.07, 0.29, 0.68, 0.2, 0.04]}, {"hop": 3, "between": ["H", "C"], "largest_moves": "N by 1.2 Å", "r2SCAN_energies_along_it_eV": [0.56, 0.72, 1.01, 0.32, 0.07]}, {"hop": 4, "between": ["H", "G"], "largest_moves": "N by 1.4 Å", "r2SCAN_energies_along_it_eV": [0.56, 0.88, 1.62, 1.06, 0.43]}, {"hop": 5, "between": ["E", "G"], "largest_moves": "C by 0.7 Å and N by 0.6 Å", "r2SCAN_energies_along_it_eV": [0.11, 0.3, 0.49, 0.46, 0.43]}, {"hop": 6, "between": ["E", "F"], "largest_moves": "C by 2.0 Å", "r2SCAN_energies_along_it_eV": [0.11, 0.68, 1.73, 1.02, 0.43, 0.38, 0.38, 0.34], "is_the_highest": true}, {"hop": 7, "between": ["E", "E"], "largest_moves": "N by 1.2 Å and C by 0.4 Å", "r2SCAN_energies_along_it_eV": [0.11, 0.31, 0.31, 0.28, 0.11]}], "a_sequence_of_hops_that_repeats": [1, 2, 3, 4, 5, 6, 6, 7, 5, 4, 3, 2, 1], "at_the_highest_saddle": "Nearest to the guest are 2 Al at 1.78 to 1.92 Å, 1 N at 1.96 Å, 2 Al at 2.15 Å and 1 N at 2.16 Å."}, "r2SCAN_as_relaxed_by_sites_in_the_supercell_eV": {"96": 1.57, "300": 1.73, "96, for the larger cell's form and saddle": 1.57}, "structures": {"about": "The cells are the host's r²SCAN ones. The atoms are those within 4.5 Å of the guest, in Å from it, as r²SCAN relaxed them. The saddle needn't lie beside the lowest form.", "space_group": "P6_3mc (186)", "conventional_cell_ang": [[3.107, 0.0, 0.0], [-1.553, 2.69, 0.0], [0.0, 0.0, 4.978]], "supercell_ang": [[0.0, 0.0, 14.935], [15.533, 0.0, 0.0], [-7.767, 13.452, 0.0]], "lowest_form": ["C 0.00 0.00 0.00", "Al 0.01 1.79 0.59", "Al -1.56 -0.89 0.58", "Al 1.54 -0.94 0.60", "Al -0.01 -0.01 -1.91", "Al -0.02 -0.01 3.00", "N 1.51 -0.97 2.54", "N -1.61 -0.91 2.50", "N -0.01 1.83 2.52", "N -0.02 1.81 -2.54", "N -1.59 -0.91 -2.54", "N -1.58 2.72 0.00", "N -1.60 -2.72 -0.01", "N -3.16 -0.01 -0.01", "N 1.50 -0.94 -2.63", "N 3.10 -0.58 -0.36", "N 1.51 -2.80 0.00", "N 1.53 2.80 -0.01", "N 3.17 0.34 0.83", "Al 1.52 -2.68 -1.89", "Al 1.53 2.68 -1.90", "Al -3.11 1.78 0.57", "Al -1.56 2.68 -1.90", "Al -1.57 -2.68 -1.91", "Al -0.04 -3.60 0.59", "Al -3.12 -0.01 -1.90", "Al 3.07 -0.07 -2.09", "Al 3.08 2.09 0.73", "Al 3.10 0.04 2.81", "N 3.08 1.78 -2.51", "Al -1.58 -2.69 3.07", "N -3.13 1.79 2.48", "Al -1.57 2.69 3.07", "Al -3.13 0.00 3.07", "Al 1.53 -2.72 3.08", "N -3.12 1.79 -2.50", "N -0.03 -3.59 -2.51", "N -0.04 -3.61 2.49", "Al 1.50 2.75 3.13"], "highest_saddle": ["C 0.00 0.00 0.00", "Al 0.97 -0.56 -1.38", "Al -0.70 0.41 1.73", "N -0.79 0.46 -1.74", "Al -1.98 -0.53 -0.65", "Al -0.53 1.98 -0.65", "N 0.94 -0.54 1.86", "N -2.33 -0.56 1.27", "N -0.68 2.30 1.27", "N 0.99 -2.42 -1.53", "N 2.59 0.36 -1.53", "Al 0.92 -2.34 1.79", "Al 2.49 0.38 1.79", "Al -0.58 -3.17 -0.77", "Al 2.46 2.09 -0.77", "N -2.14 -2.32 -1.37", "N 0.94 3.02 -1.37", "N -0.62 -3.22 1.13", "N 2.48 2.15 1.13", "Al -0.66 0.38 -3.50", "Al -2.19 -2.32 1.75", "Al 0.92 3.06 1.75", "N -0.73 0.42 3.70", "N -3.68 0.33 -1.32", "N -2.13 3.02 -1.32", "N 0.97 -0.56 -3.89", "Al 0.91 -0.53 3.93", "Al 2.50 -3.23 -0.80", "Al 4.05 -0.55 -0.80", "N 2.47 -3.22 1.11", "N 4.02 -0.53 1.11", "Al -3.80 0.37 1.77", "Al -2.22 3.10 1.77", "Al 0.96 -2.41 -3.39", "Al 2.57 0.38 -3.39", "Al -3.69 2.13 -0.75", "N -3.76 2.17 1.16"]}, "notes_on_the_results": {"doubts": ["In r²SCAN a form with the displaced host atom further from the guest, or the host further rearranged, lies up to 0.1 eV below the lowest compact form. It isn't the zero here, so the barrier may be too low by that much, or the defect may break up before it travels."]}, "warnings_in_any_run_including_those_set_aside": {"cutoff_below_recommended": "The cutoff of 420 eV is below the recommended 500 eV.", "neb_end_point": "The last end point is at least 0.071 eV higher than another geometry on the same side of the energy maximum, so the barrier from this end point is underestimated.", "lost_moment": "An atom or the cell lost its initial magnetic moment."}, "run_times": ["a first look at one charge, with several r²SCAN relaxations side by side, in our DFT code (97 atoms): 219 s on 16 vCPUs (AMD EPYC).", "a stretch of the search, which is many r²SCAN relaxations and elastic bands, in our DFT code, 5 runs (97 to 301 atoms): 2,569 to 6,663 s each on 16 vCPUs (AMD EPYC).", "r²SCAN single point, in our DFT code, 2 runs (97 atoms): 14 to 21 s each on 16 vCPUs (AMD EPYC).", "r²SCAN single point, at the higher cutoff and on the finer mesh, in our DFT code, 5 runs (301 atoms): 40 to 47 s each on 16 vCPUs (AMD EPYC).", "relaxations in r²SCAN and then in HSE06, in our DFT code, 3 runs (97 atoms): 43 to 62 s each on 16 vCPUs (AMD EPYC).", "elastic bands in r²SCAN and then in HSE06, with their ends' relaxations, in our DFT code, 2 runs (97 atoms): 415 to 418 s each on 16 vCPUs (AMD EPYC).", "HSE06 single point, in our DFT code (97 atoms): 36 s on 16 vCPUs (AMD EPYC).", "r²SCAN single points that test a closed shell against spin-polarised states, in our DFT code, 3 runs (97 to 301 atoms): 37 to 139 s each on 16 vCPUs (AMD EPYC)."]}